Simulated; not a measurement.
{"formula": "SrB2S4", "space_group": "Cc", "property": "effective masses", "method": {"name": "r²SCAN without spin–orbit coupling or phonons, as the bare bands' conductivity masses, averaged over each edge's carriers at 300 K", "program": "The DFT code and BoltzTraP2 26.3.1", "known_error": "In our tests against HSE06 with spin–orbit coupling, r²SCAN's mean masses were 8% off for the electrons of 12 semiconductors and 13% off for the holes of nine, which were mostly too light."}, "notes": ["A carrier's mass is the harmonic mean over directions.", "The distance to the next band is the least at one k-point, among the states within 0.1 eV of the edge.", "Coordinates of k are in the reciprocal axes of the conventional cell.", "The remaining notes are on the crystal's structure and ground state.", "The gap in r²SCAN is typically 20 to 30% too narrow, by our tests."], "structure": {"cell": {"a": 6.527, "b": 15.274, "c": 6.018, "beta": 109.6}, "sites": [["Sr", "4a", 0, 0.157, 0], ["B", "4a", 0.0759, 0.4813, 0.8921], ["B", "4a", 0.3023, 0.1357, 0.5715], ["S", "4a", 0.0993, 0.2189, 0.5142], ["S", "4a", 0.2606, 0.4921, 0.7073], ["S", "4a", 0.3189, 0.0555, 0.7965], ["S", "4a", 0.4671, 0.1373, 0.381]], "relaxed_in": "r²SCAN", "starting_structure": "a guess, made by putting other elements into another crystal's structure, and relaxing or resizing it with learned potentials"}, "values": {"electron_mass_mₑ": 1.2, "electron_masses_by_direction_mₑ": {"at 9° from [10−1]": 0.7, "at 14° from [101]": 1.4, "along b": 3.1}, "electron_density_of_states_mass_mₑ": 1.9, "effective_density_of_conduction_states_at_300_K_per_cm3": 6.8e+19, "conduction_bottom_at": "near k = (0.45, 0, −0.47)", "distance_to_the_next_conduction_band_eV": 0.47, "hole_mass_mₑ": 2.0, "hole_masses_by_direction_mₑ": {"at 15° from [101]": 1.4, "along b": 1.6, "at 10° from [10−1]": 4.3}, "hole_density_of_states_mass_mₑ": 2.1, "effective_density_of_valence_states_at_300_K_per_cm3": 7.7e+19, "valence_top_at": "zone-boundary point k = (0, 1, 0)", "distance_to_the_next_valence_band_eV": 0.18}, "ground_state": {"method": "r²SCAN", "program": "dft", "energy_above_hull_meV_per_atom": 9, "magnetic_order": "none"}, "notes_on_the_results": {"notes": ["The remaining notes are on the crystal's structure and ground state.", "The crystal lies 9 meV per atom above another structure of this formula, a measured one (COD 4027828) in space group P2_1/c."]}, "run_times": {"this_property": ["r²SCAN single point with band energies, 5 runs (14 atoms, 40 k-points): from 9 s (bands at 72 k-points) to 37 s (bands at 320 k-points) on 16 vCPUs (AMD EPYC), summing to 1.9 min.", "r²SCAN single point with band energies (14 atoms, 40 k-points, bands at 1 k-point): 9 s on 4 vCPUs (AMD EPYC).", "BoltzTraP2, band interpolation and Boltzmann transport (14 atoms, 5 bands, 573 irreducible k-points): 11 s on 4 vCPUs (AMD EPYC).", "Together these used 31 vCPU-minutes."]}}